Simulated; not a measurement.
{"formula": "LuY3O6", "space_group": "C2", "property": "point defect", "of": {"defect": "Zr on Lu's site", "site": ["Lu", "2a", 0, 0.498, 0]}, "method": {"name": "r²SCAN supercell at one k-point, searched from several starting structures in PBEsol, corrected for its size, and set against HSE06's band edges", "program": "VASP 6.6.1, with our DFT code for the band edges and the permittivity, and pydefect 0.10.1 for the correction"}, "notes": ["Where Zr has a partly filled d or f shell, its levels are less sure, since r²SCAN misplaces such a shell.", "Each charge's spin was chosen at a k-point that splits degenerate levels, and in PBEsol unless another came close there, so a higher one may be the true one. Only the nearest neighbours are listed, so longer bonds may be left out. HSE06 often makes so wide a gap too narrow, by a few tenths of an eV or, in the widest, by over 2 eV, so levels may lie further from one edge or both than is given, and one just inside the true gap may be missed. The edges' error also passes into the formation energies of charged states, and of those with a shallow or localised carrier.", "The remaining notes are on the crystal's structure and ground state.", "The gap in r²SCAN is typically 20 to 30% too narrow, by our tests."], "caution": "Some of these results are doubtful; see the notes after them.", "values": {"host_band_gap_eV": 5.59, "stable_charges": null, "transition_levels": [{"charges": "+1/0", "above_valence_band_eV": null, "below_conduction_band_eV": null}, {"charges": "0/-1", "above_valence_band_eV": null, "below_conduction_band_eV": null}], "formation_energy_with_fermi_level_at_valence_band_top_eV": {"+1": -4.32, "0": null, "-1": 5.93}, "formation_energy_with_fermi_level_in_mid_gap_eV": -1.52, "growth_for_these_energies": {"favours_the_defect": "most", "chemical_potentials_from_elements_at_0_K_eV": {"Zr": -0.18, "Lu": -1.2}, "in_equilibrium_with": ["solid Lu₂O₃ from the Materials Project", "solid Y₂O₃ from the Materials Project", "solid ZrO (structure by analogy)", "solid Y₄Zr₃O₁₂ from the Materials Project"]}, "unpaired_electrons": {"+1": 0, "0": 1, "-1": 0}}, "structure": {"cell": {"a": 14.913, "b": 10.548, "c": 10.543, "beta": 134.99}, "sites": [["Lu", "2a", 0, 0, 0], ["Lu", "2a", 0, 0.498, 0], ["Lu", "4c", 0.249, 0.2819, 0.2166], ["Y", "2b", 0, 0.0636, 0.5], ["Y", "2b", 0, 0.5656, 0.5], ["Y", "4c", 0.0009, 0.2808, 0.2478], ["Y", "4c", 0.0005, 0.7827, 0.7504], ["Y", "4c", 0.2174, 0.5319, 0.4671], ["Y", "4c", 0.2187, 0.0319, 0.969], ["Y", "4c", 0.249, 0.7819, 0.2809], ["O", "4c", 0.0959, 0.6501, 0.2038], ["O", "4c", 0.0981, 0.4119, 0.4879], ["O", "4c", 0.0995, 0.1517, 0.995], ["O", "4c", 0.1017, 0.9104, 0.7087], ["O", "4c", 0.128, 0.9249, 0.2778], ["O", "4c", 0.1285, 0.423, 0.9793], ["O", "4c", 0.1301, 0.1409, 0.4787], ["O", "4c", 0.1305, 0.6427, 0.7814], ["O", "4c", 0.1395, 0.8818, 0.0202], ["O", "4c", 0.1409, 0.1842, 0.7626], ["O", "4c", 0.1417, 0.3798, 0.2587], ["O", "4c", 0.1432, 0.6863, 0.5239]], "relaxed_in": "r²SCAN", "starting_structure": "a guess, made by putting other elements into another crystal's structure, and relaxing or resizing it with learned potentials"}, "ground_state": {"method": "r²SCAN", "program": "our DFT code", "energy_above_hull_meV_per_atom": 2, "magnetic_order": "none"}, "notes_on_the_results": {"notes": ["Charges from +1 to −1 were calculated, in a supercell of 80 atoms whose images lie 10.5 Å apart. There, at one mean-value k-point, away from Γ, VASP relaxed 13 defect structures with PBEsol, and then, with r²SCAN, the best at each charge that the defect held. A relaxation stops, often at its first step in the second functional, once it is predicted to gain under 4 meV more in the first or 8 meV in the second, and that gain is counted. One that runs out of steps may have up to 50 meV left. The size correction (after Kumagai and Oba) uses a static permittivity of 12.7 to 12.9 by axis. Of three sites it is on the one that is lowest at a charge of +1, by 0.00 and 0.00 eV in PBEsol. Its other charges were started only there, and on another site its levels may differ.", "Aligned by the mean electrostatic potential, HSE06's valence-band top lies 0.84 eV below r²SCAN's, and its conduction-band bottom 0.24 eV above r²SCAN's, whose gap is 4.51 eV with the supercell's settings. Unless it is said below, a deep level stays put while those edges move, so its depth changes by that edge's shift.", "The charges' crossing (+1/−1) lies 5.13 eV above the valence-band top.", "At a charge of +1, it has 6 O at 2.10 to 2.21 Å, where Lu had 6 O at 2.21 to 2.30 Å. At a charge of −1, it has 6 O at 2.11 to 2.57 Å, where Lu had 6 O at 2.21 to 2.30 Å, and lies 0.3 Å off the site. At a charge of 0 the defect has the localised electron. 37% of its orbital is on one Zr, with 30% in all on three Y nearby. The Zr's 6 bonds to O, of 2.10 to 2.21 Å, lengthen by between 0.00 and 0.19 Å. The Zr moves 0.18 Å relative to those neighbours.", "These energies put the crystal 2 meV per atom above its competing phases of other formulas, which is within the functional's error, so it is taken as level with them, which narrows the chemical potentials' range or fixes them.", "The following capture's numbers are only for information, and aren't settled, since the energy of one of its two charges isn't. At a charge of 0 the defect can capture a hole from the valence-band top, which frees 4.79 eV. The atoms then move, by 2.8 amu^½ Å in mass-weighted distance, and give 1.32 eV to phonons, so the emission peaks at 3.47 eV. Of that relaxation, 0.35 eV is the correction for the cell's size, mostly for the ions' polarisation beyond it. The motion and its forces are only those within the cell. By the forces that set off that motion, the phonons' mean energy is 52 meV, and so the Huang–Rhys factor is 25. That makes the band 0.62 eV wide at half its height in the cold, and 0.70 eV at 300 K. The two states' parabolas cross 2.3 eV up, which is the classical barrier to capture without light. Any error in HSE06's gap passes into these energies.", "At a charge of 0 the electron is loosely trapped. In our tests such ones came out up to 1.1 eV deeper than in HSE06, so that charge's energy and levels aren't settled.", "These numbers aren't settled, and are only for information. The charges that came out stable are +1, 0 and −1. With the Fermi level at the valence-band top, the formation energy came out at 0.47 eV at a charge of 0. A localised carrier's energy is from an orbital of the distorted cell without it, and moves with its band edge from r²SCAN to HSE06. Counted from the valence-band top, the runs put the level (+1/0) at 4.79 eV and the level (0/−1) at 5.47 eV.", "O₂ is taken as no richer than at 1000 K and 1 bar, and all else is at 0 K. With the Fermi level less than 4.32 eV above the valence-band top its energy is below zero, so it would form until it had pushed the Fermi level back."], "on_the_method": {"known_error": "Twenty donors' levels were 0.15 eV from measured ones on average, but the seven deeper than 0.1 eV were 0.4 off and the worst 1.4; formation energies were 0.5 eV off for Schottky and Frenkel pairs, nearly all in halides, and a like calculation of neutral oxygen vacancies was 0.8 eV off."}}, "run_times": {"this_property": ["Our DFT code, r²SCAN single point (40 atoms, 24 k-points): 16 s on 16 vCPUs (AMD EPYC).", "Our DFT code, HSE06 single point with band energies (40 atoms, 2×2×2 k-mesh, bands at 2 k-points): 5.1 min on 16 vCPUs (AMD EPYC).", "Our DFT code, r²SCAN single point with band energies (40 atoms, 32 k-points, bands at 4 k-points): 25 s on 16 vCPUs (AMD EPYC).", "Our DFT code, r²SCAN DFPT Γ-point phonons, permittivity and Born charges with their ground state (40 atoms, 24 k-points, further k-points of its own for the field's response): 5.0 min on 16 vCPUs (AMD EPYC).", "pydefect, finite-size charge corrections, 20 runs: 2 to 5 s each on 4 vCPUs, summing to 46 s.", "Its runs, timed or not, include those on the perfect crystal, and any on an element, but not those behind its hull of competing phases."]}}